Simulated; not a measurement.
{"formula": "Ba2RhIr", "space_group": "R3m", "property": "a calculation that gave no result", "of": {"calculation": "magnetocrystalline anisotropy", "settings": {"functional": "r2SCAN", "self-consistent": false}}, "method": {"name": "magnetocrystalline anisotropy, for the crystal as relaxed in r²SCAN+rVV10", "program": "dft"}, "notes": ["The remaining notes are on the crystal's structure and ground state.", "The magnetic orders were compared without spin–orbit coupling, which is strong on Rh, and can change which is lowest.", "r²SCAN+rVV10 can give a metal moments that are too large, or that the real one lacks, and can choose the wrong order."], "structure": {"cell": {"a": 4.38, "c": 25.591}, "sites": [["Ba", "3a", 0, 0, 0], ["Ba", "3a", 0, 0, 0.1635], ["Rh", "3a", 0, 0, 0.4149], ["Ir", "3a", 0, 0, 0.7485]], "relaxed_in": "r²SCAN+rVV10", "starting_structure": "a calculated one from the Alexandria database"}, "ground_state": {"method": "r²SCAN+rVV10", "program": "dft", "energy_above_hull_meV_per_atom": 37, "magnetic_order": "ferromagnetic"}, "notes_on_the_results": {"notes": ["The anisotropy is not settled, since the spins' response to spin–orbit coupling could not be solved."]}, "run_times": {"this_calculation": ["r²SCAN single point with force-theorem magnetic anisotropy, stopped by an error (4 atoms, 392 k-points, spin-polarised): 26 s on 16 vCPUs (AMD EPYC)."]}}